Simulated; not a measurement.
{"formula": "Tl2SeCl2F4", "space_group": "I4/mmm", "property": "relaxed structure and formation energy", "method": {"name": "r²SCAN", "program": "our DFT code", "known_error": "On oxides and halides in our tests, it missed measured formation enthalpies by 0.07 eV per atom and volumes by 1% on average. Its competing phases and elements may have used any of our builds. Put on one zero, their energies agreed within 0.13 meV per atom in nine of ten, but about one magnetic run in fifty ended in another state."}, "notes": ["A learned potential took the relaxation's first steps, and DFT finished it. No distortion of lower symmetry was looked for, except any that an order of spins or orbitals brings, so the crystal may be unstable against one.", "The values with spin–orbit coupling rest on a further run, with no atom moved. All the others leave it out. In our tests on six compounds, our DFT code and VASP differed by 0.01 eV per atom on average in the coupling's effect on the formation energy.", "The hull is built from a list of measured and predicted phases of these elements, in the same method. Most of those were relaxed by a learned potential and then loosely by DFT, which in a few left the potential's cell as it was.", "Without spin–orbit coupling, which lowers free atoms of Tl, Pb, Bi and Po, the cohesive energy is too high.", "Our list of phases has no other structure of this formula, so none was compared.", "Without spin–orbit coupling, the gap in r²SCAN of a halide of Tl or Pb is typically about 10% too narrow."], "structure": {"cell": {"a": 6.624, "c": 8.526}, "sites": [["Tl", "4d", 0, 0.5, 0.25], ["Se", "2a", 0, 0, 0], ["Cl", "4e", 0, 0, 0.2869], ["F", "8h", 0.206, 0.206, 0]], "relaxed_in": "r²SCAN", "before_relaxation": {"source": "a calculated one from the Alexandria database", "space_group": "I4/mmm", "cell": {"a": 6.732, "c": 8.961}, "sites": [["Tl", "4d", 0, 0.5, 0.25], ["Se", "2a", 0, 0, 0], ["Cl", "4e", 0, 0, 0.2748], ["F", "8h", 0.2051, 0.2051, 0]]}}, "values": {"formation_energy_eV_per_atom": -1.486, "energy_above_hull_meV_per_atom": 67, "cohesive_energy_eV_per_atom": 2.91, "band_gap_eV": 2.83, "gap_is_direct": false, "least_direct_gap_eV": 2.91, "density_g_per_cm3": 5.63, "volume_Å3_per_atom": 20.78, "magnetic_order": "none", "formation_energy_with_spin_orbit_eV_per_atom": -1.44, "band_gap_with_spin_orbit_eV": 2.81, "least_direct_gap_with_spin_orbit_eV": 2.89, "dimensions_of_bonding": 3, "is_polar": false, "nearest_neighbours_Å": {"Se–F": 1.93, "Se–Cl": 2.45, "Tl–F": 3.19}, "neighbours": {"Tl": "8 F at 3.19 Å and 4 Cl at 3.33 Å", "Se": "4 F at 1.93 Å and 2 Cl at 2.45 Å [SeF₄Cl₂ octahedron]", "Cl": "1 Se at 2.45 Å and 4 Tl at 3.33 Å", "F": "1 Se at 1.93 Å and 4 Tl at 3.19 Å"}, "lowest_mixture_of_other_formulas": [{"formula": "TlSeF5", "space_group": "Pnma", "share_of_atoms": 0.622, "formation_energy_eV_per_atom": -1.88, "structure_is_by_analogy": true}, {"formula": "Tl2Cl3", "space_group": "Pnma", "share_of_atoms": 0.296, "formation_energy_eV_per_atom": -1.108, "structure_is_from": "the Materials Project"}, {"formula": "Tl2SeCl6", "space_group": "Fm-3m", "share_of_atoms": 0.067, "formation_energy_eV_per_atom": -0.822, "structure_is_by_analogy": true}, {"formula": "Se", "share_of_atoms": 0.015}], "energy_above_that_mixture_meV_per_atom": 67}, "notes_on_the_results": {"notes": ["Through its 4 Cl and 8 F, Tl shares faces with 6 Tl and 4 Se, and corners with 12 Tl. Through its 2 Cl and 4 F, Se shares faces with 8 Tl.", "The formation energy is relative to hcp Tl, trigonal Se, Cl₂ molecules and F₂ molecules.", "No moments survive from a start with parallel spins.", "The band gap is indirect, from a point near k = (0, 0, 0.67) to the zone-boundary point k = (0.5, 0, 0.5). The least direct gap lies at the zone-boundary point k = (0.5, 0, 0.5). Here k is in the reciprocal axes of the conventional cell."]}, "run_times": {"relaxation_and_ground_state": ["The learned potential PET-MAD, first guess at the structure, which DFT may not use (9 atoms): 11 s on 4 vCPUs (AMD EPYC).", "Our DFT code, r²SCAN single point, 2 runs (9 atoms): 5 s (3×3×3 k-mesh) and 18 s (75 k-points, spin-polarised) on 4 vCPUs (Intel Xeon).", "Our DFT code, r²SCAN relaxation, 2 runs (9 atoms): 20 s (75 k-points, 7 steps) and 20 s (192 k-points, 2 steps) on 4 vCPUs (Intel Xeon).", "Our DFT code, r²SCAN single point with band energies, 3 runs (9 atoms, 75 k-points): from 7 s (bands at 30 k-points) to 20 s (bands at 48 k-points) on 4 vCPUs (Intel Xeon), summing to 39 s.", "Our DFT code, r²SCAN+SOC single point with band energies (9 atoms, 3×3×3 k-mesh, bands at 10 k-points): 11 s on 4 vCPUs (Intel Xeon).", "Together these used 8.3 vCPU-minutes."]}}